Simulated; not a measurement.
{"formula": "Ta6NiRh5", "space_group": "Immm", "property": "orbital make-up of the electronic states", "method": {"name": "r²SCAN, with Löwdin's projections of the states", "program": "our DFT code", "known_error": "In our tests on 61 crystals, our DFT code and VASP agreed within 0.05 eV on a centre and 1 point on a share nine times in ten, but another choice of orbitals often changes a share by 10 to 60% of itself, and typically moves a centre by 0.1 eV, or by 0.3 for an early metal's d and 0.7 for a metal's p."}, "notes": ["Our DFT code projects the states on free atoms' orbitals, made orthogonal by Löwdin's method, and our own script averages over energy, so counts and shares are approximate.", "A shell's centre is the mean energy of the middle 80% of its filled states, over all its element's atoms, and its marks are the means around their 10% and 90% points. Its count includes its share of the bonds, so a formally empty shell has one too.", "Energies are from the Fermi level, and states are counted down to −12 eV, or −17 for Ta 5d. A shell may have gaps between its marks, so its centre is a mean and needn't be a level. Weight in a distant band can pull a mark far out, and the centre too.", "Densities of states are of both spins, and are converged to about 5%, except beside narrow peaks and in dips. Those at the Fermi level are averaged over about 0.1 eV, so beside a steep edge they take in its tail.", "The rest of the states lies in shells that aren't named, such as most elements' outer s, or in no orbital, as between the atoms. Most metals' empty p shells aren't projected on, so their neighbours' counts and shares take in part of that weight.", "These states are calculated without spin–orbit coupling, which would split Ta 5d."], "structure": {"cell": {"a": 4, "b": 7.678, "c": 11.998}, "sites": [["Ta", "4g", 0, 0.2465, 0], ["Ta", "8l", 0, 0.2516, 0.3345], ["Ni", "2b", 0, 0.5, 0.5], ["Rh", "2c", 0.5, 0.5, 0], ["Rh", "4i", 0, 0, 0.163], ["Rh", "4j", 0.5, 0, 0.3326]], "relaxed_in": "r²SCAN", "starting_structure": "a calculated one from the Alexandria database"}, "values": {"filled_shells": {"Ta 5d": {"electrons_per_atom": 3.9, "centre_eV": -2.65, "lower_mark_eV": -5.1, "upper_mark_eV": -0.4}, "Ni 3d": {"electrons_per_atom": 8.8, "centre_eV": -2.14, "lower_mark_eV": -3.7, "upper_mark_eV": -1.0}, "Rh 4d": {"electrons_per_atom": 8.2, "centre_eV": -3.22, "lower_mark_eV": -5.0, "upper_mark_eV": -1.3}}, "states_at_the_fermi_level_per_eV_per_atom": 0.72, "mean_states_per_eV_per_atom_in_ranges_from_the_fermi_level": {"−1.5 to 0 eV": 0.95, "−0.3 to 0 eV": 0.73, "0 to 0.3 eV": 0.71, "0 to 1.5 eV": 0.65}, "shares_at_the_fermi_level_percent": {"Ta 5d": 62, "Rh 4d": 22, "Ni 3d": 5, "the rest": 12}, "states_at_the_fermi_level_per_eV_per_atom_of_its_element": {"Ta 5d": 0.89, "Ni 3d": 0.39, "Rh 4d": 0.37}}, "ground_state": {"method": "r²SCAN", "program": "our DFT code", "energy_above_hull_meV_per_atom": 45, "magnetic_order": "none"}, "notes_on_the_results": {"notes": ["Within 1.5 eV of the Fermi level the density of states, per eV and atom and averaged over about 0.1 eV, is highest (1.17) at −1.05 eV. Within 1.5 eV of the Fermi level it is lowest (0.55) at +1.05 eV."]}, "run_times": {"this_property": ["Our DFT code, r²SCAN single point with density of states (12 atoms, 10×10×10 k-mesh, 19×19×19 k-mesh for the density of states): 2.2 min on 16 vCPUs (AMD EPYC)."]}}